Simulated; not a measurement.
{"formula": "Ba5P2OS", "space_group": "Cmc2_1", "property": "second-order optical susceptibility", "method": {"name": "r²SCAN perturbation theory to third order, for the electrons at low frequency with the ions held, on the structure from r²SCAN+rVV10", "program": "The DFT code, with our own scripts for the figures over directions", "known_error": "In our tests on CdTe, ZnGeP₂, GaAs and ZnO, whose gaps in r²SCAN are under 1.5 eV, the largest entries were 1.2, 1.2, 1.35 and 3.2 times those measured with infrared light (ZnO's by Zu et al., arXiv:2304.14532), and a smaller entry was far rougher."}, "notes": ["The response has local fields but no excitons, and keeps r²SCAN's own gap, which is about 0.9 eV on its k-mesh, though a mesh can miss the band edges.", "d is half of χ⁽²⁾, in Voigt's notation with x, y and z along a, b and c. Symmetry, and Kleinman's at low frequency, gives the entries that aren't listed, and all change sign in the inverted crystal.", "A powder's d is Kurtz and Perry's root mean square over orientations, which ignores phase matching. The largest d is a size, without its sign."], "caution": "The crystal's structure or ground state is in some doubt; see the notes after the results.", "values": {"powder_d_pm_per_V": 17.6, "largest_d_with_pump_and_harmonic_polarised_alike_pm_per_V": 29.6, "light_polarised_for_that_d": "along c", "d_pm_per_V": {"d33": 29.6, "d31": -23.4, "d32": 3.02}, "refractive_indices_for_light_polarised": {"along a": 2.622, "along b": 2.542, "along c": 2.567}, "miller_ratio_pm_per_V": 0.098}, "structure": {"cell": {"a": 4.618, "b": 18.741, "c": 12.985}, "sites": [["Ba", "4a", 0, 0.0063, 0], ["Ba", "4a", 0, 0.1347, 0.2245], ["Ba", "4a", 0, 0.1723, 0.5819], ["Ba", "4a", 0, 0.2116, 0.9023], ["Ba", "4a", 0, 0.4626, 0.2554], ["P", "4a", 0, 0.3711, 0.5361], ["P", "4a", 0, 0.3881, 0.9124], ["O", "4a", 0, 0.041, 0.6771], ["S", "4a", 0, 0.2964, 0.2358]], "relaxed_in": "r²SCAN+rVV10", "starting_structure": "a calculated one from the Alexandria database"}, "ground_state": {"method": "r²SCAN+rVV10", "program": "dft", "energy_above_hull_meV_per_atom": 49, "magnetic_order": "none"}, "notes_on_the_results": {"notes": ["Miller's ratio is the powder's d over the cube of the mean linear susceptibility. The run bounds its own numerical error at 0.01 pm/V in an entry of d.", "The remaining notes are on the crystal's structure and ground state.", "At its size, the gap in r²SCAN+rVV10 is typically 20 to 40% too narrow, by our tests, and can be under half the real one."]}, "run_times": {"this_property": ["r²SCAN DFPT Raman tensors and χ⁽²⁾ with their ground state (18 atoms, 50 k-points, 720-point k-mesh for the density and further k-points of its own for the field's response): 29 min on 16 vCPUs (Intel Xeon)."]}}